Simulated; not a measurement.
{"material": "amorphous SiO₂/largely crystalline HfO₂ with an oxide layer of 50% Lu and 50% Nb, at 3.6×10¹⁴ cations/cm²", "family": "thinner and thicker dipole layers between amorphous silica and largely crystalline hafnia", "design": {"dopant": "Lu", "codopant": "Nb", "share": 50, "cations": 4}, "added_cations_1e14_per_cm2": {"Lu": 1.81, "Nb": 1.81}, "method": "Learned potentials made this structure. NEP89 quenched the two films, and PET-MAD relaxed them, and then, with every mass set to 25 u, melted the middle of the stack at 5000 K, held it at 3200 K for 4.5 ps, cooled it to 1400 K in 9 ps and then to 100 K, and relaxed it. r²SCAN at 500 eV (PAW, Γ point, dipole correction) then relaxed it for up to 12 steps, towards 0.12 eV/Å. Atoms tagged 0 stayed where the potentials put them, and those tagged 2 moved as one body. The undoped stacks' and crystalline oxides' values were calculated beforehand in the DFT code, with the same PAW files. A threshold shift is the vacuum step of a blank, which is the same stack with a layer of HfO₂, less this stack's. The blank's layer has as many cations as this one. What HSE06 adds to the blank is taken from a blank with eight. No cell was tested for whether bonds still join the silica to the hafnia.", "check_against_measurements": "At this dose the method failed its check. With La, Al and Y, mean shifts from the blank were 0.165 V off, where predicting no shift gives 0.166, though the three came out in the measured order. From the stack with no layer, which wasn't the check's zero, they were 0.05 V off. The measured values were interpolated or scaled from other doses, and the other elements and quantities are unchecked at this one. No measured shift was compared for Lu. No measured shift was compared for Nb.", "limits": "There is no silicon channel, gate metal or fixed charge, and the layer was put at the interface by hand. The potentials have no explicit long-range electrostatics. PET-MAD's energies favour large dipoles more than r²SCAN's do, so it probably exaggerates differences between layers. The slab's free faces can set its gap. The melt's height is fixed by an assumed volume for each oxide, which the added thickness mostly repeats.", "note": "This is one small glass. Its step scatters from glass to glass by 0.6 to 1.2 V, depending on the layer, so only the mean of many is a prediction. A state's shares are as the DFT code divides it among the atoms, and another division would give other shares.", "zero_of_the_shifts": "The blank only adds HfO₂ to HfO₂, which should shift nothing, yet its vacuum step lies 0.21 ± 0.05 V from that of the stack with no layer, for an unknown cause. So the zero of these shifts is unsure by about that much, and those from the blank were mostly more negative than the measured ones. This layer's mean shift is negative from the blank and positive from the stack with no layer, so the calculation doesn't show which way it moves a threshold.", "threshold_shift_of_all_cells_V": {"mean": -0.045, "standard_error": 0.076, "cells": 127, "mean_from_the_stack_with_no_layer": 0.175}, "r2SCAN": {"vacuum_step_hafnia_less_silica_eV": -1.188, "slab_gap_eV": 3.175, "highest_filled_state_shares": {"Si": 0.0, "O": 0.96, "Hf": 0.04, "Nb": 0.0, "Lu": 0.0}, "lowest_empty_state_shares": {"Si": 0.0, "O": 0.35, "Hf": 0.1, "Nb": 0.53, "Lu": 0.02}, "threshold_shift_V": -0.133, "largest_force_left_eV_per_angstrom": 0.104, "dopants": {"Lu": {"effective_coordination_number": 6.31, "oxygen_bond_angstrom": 2.262, "share_of_its_oxygens_on_Si": 0.0, "share_of_its_oxygens_on_Hf": 1.0}, "Nb": {"effective_coordination_number": 4.02, "oxygen_bond_angstrom": 1.868, "share_of_its_oxygens_on_Si": 0.25, "share_of_its_oxygens_on_Hf": 0.75}}, "Si_O_Si_bridges": 39, "oxygens_on_one_Si": 18, "O_O_bonds": 0}, "structure_from_the_learned_potentials": {"cell_angstrom": [10.5, 10.5, 28.0], "elements": "Si Si O O O O Si Si O Si Si Si O O Si O O O O O Si Si Si O Si Si O O Si Si O Si O O O O O Si Si O O O O O O O O O O O Si O Si O O O Si O O O Si O O O O O O O O Si Si O O O O O Hf Hf Hf O O O Hf O O O O O Hf O Hf O Hf O O O O Hf O O Hf O Hf Hf Hf O O Hf Hf O Hf O O O O O Hf O O O O O Hf Hf Hf O Hf O Hf O O O O O O Hf O O O O O Hf O Hf O O O O O Nb Lu Nb Lu O O O", "tags": "111011101000100000101010100111110001000011100110010010100101111001100101112111111212122221212121122212221112112222121112212121122211112222221121111111111111", "positions_angstrom": [[0.454, 9.544, 13.642], [8.186, 0.955, 9.159], [2.281, 5.801, 9.573], [2.651, 1.291, 7.202], [3.447, 5.122, 14.128], [8.129, 7.121, 12.681], [4.289, 8.498, 12.305], [8.625, 1.405, 6.092], [6.357, 6.384, 10.858], [2.862, 2.906, 7.132], [1.826, 6.92, 8.485], [10.411, 3.842, 6.043], [10.462, 2.757, 13.995], [6.499, 3.457, 7.366], [7.624, 4.631, 7.41], [4.256, 3.054, 6.211], [7.015, 5.874, 6.586], [8.949, 10.359, 5.67], [6.232, 6.244, 14.135], [7.37, 8.236, 5.544], [7.886, 6.181, 14.013], [3.783, 0.12, 7.24], [3.542, 4.75, 9.64], [3.461, 9.398, 6.208], [7.096, 7.62, 11.515], [7.291, 8.768, 8.75], [8.755, 1.414, 7.736], [8.528, 6.77, 15.353], [0.241, 0.734, 10.969], [6.693, 2.388, 11.301], [5.203, 1.903, 11.785], [0.846, 6.075, 16.349], [2.096, 7.242, 5.339], [6.136, 8.044, 7.86], [7.091, 1.838, 5.606], [2.364, 6.164, 16.968], [9.135, 4.276, 6.956], [0.604, 6.722, 5.826], [6.324, 7.329, 6.397], [3.176, 3.6, 8.591], [0.045, 10.381, 12.315], [3.608, 7.066, 12.427], [7.312, 2.103, 9.855], [7.843, 4.937, 8.974], [9.776, 2.42, 5.461], [7.802, 8.266, 10.21], [1.676, 8.33, 9.311], [1.421, 3.504, 6.626], [3.222, 7.095, 7.662], [0.343, 2.326, 11.331], [3.409, 7.758, 6.184], [8.639, 8.682, 7.791], [6.495, 5.068, 9.979], [4.869, 7.239, 5.675], [3.494, 9.318, 11.164], [10.0, 7.893, 5.562], [8.78, 8.806, 6.143], [1.586, 0.287, 10.166], [7.026, 10.352, 8.998], [0.219, 1.738, 16.701], [0.752, 3.215, 12.62], [4.193, 9.23, 13.798], [1.425, 10.484, 14.561], [5.224, 0.85, 7.015], [3.758, 9.966, 8.701], [0.872, 4.783, 12.291], [5.072, 5.111, 9.179], [0.204, 5.249, 5.206], [0.657, 6.54, 7.444], [2.622, 9.583, 9.825], [5.748, 2.313, 6.494], [9.445, 0.503, 10.044], [0.315, 7.522, 17.028], [1.066, 2.607, 19.112], [7.903, 2.492, 22.789], [9.37, 9.98, 17.61], [9.167, 3.24, 17.275], [5.865, 4.239, 18.621], [5.747, 7.895, 18.038], [6.408, 0.756, 14.376], [7.736, 4.258, 18.023], [2.653, 5.997, 22.782], [7.467, 2.807, 14.196], [10.345, 2.495, 22.732], [8.235, 4.608, 13.953], [7.905, 5.991, 22.784], [2.646, 9.496, 22.786], [10.298, 7.748, 20.775], [9.05, 7.744, 22.361], [5.596, 3.548, 14.152], [6.463, 9.492, 21.261], [7.94, 2.197, 16.076], [9.05, 0.741, 22.363], [1.498, 5.987, 19.222], [7.576, 4.239, 20.972], [2.344, 3.333, 16.337], [5.82, 2.074, 18.653], [3.797, 0.743, 22.362], [5.049, 0.742, 20.777], [7.578, 0.74, 20.975], [1.436, 1.897, 15.104], [5.049, 7.741, 20.774], [3.797, 7.745, 22.358], [3.799, 4.244, 22.363], [0.198, 0.771, 18.51], [6.242, 9.651, 19.092], [7.781, 2.03, 12.432], [1.213, 5.997, 21.255], [4.124, 3.279, 12.745], [0.125, 4.773, 17.064], [6.463, 5.991, 21.26], [7.577, 7.743, 20.973], [5.049, 4.242, 20.778], [10.3, 0.743, 20.776], [0.83, 6.023, 14.786], [10.346, 5.996, 22.728], [1.866, 6.307, 13.121], [3.717, 1.495, 14.883], [2.249, 2.663, 13.15], [2.327, 7.747, 20.967], [2.328, 0.746, 20.97], [1.213, 9.513, 19.077], [6.462, 2.489, 21.262], [9.11, 8.468, 16.225], [1.21, 9.497, 21.256], [5.434, 4.374, 16.596], [4.369, 0.21, 18.85], [10.341, 9.497, 22.731], [1.214, 2.495, 21.258], [2.652, 2.496, 22.787], [7.188, 8.722, 16.866], [4.893, 7.072, 16.366], [6.138, 6.204, 19.016], [3.815, 8.691, 18.39], [5.088, 9.492, 22.729], [9.05, 4.24, 22.359], [5.094, 2.492, 22.735], [5.096, 5.996, 22.735], [7.898, 9.492, 22.794], [2.328, 4.245, 20.972], [2.966, 1.092, 17.914], [1.93, 4.195, 18.238], [10.3, 4.241, 20.773], [1.967, 7.746, 18.464], [8.917, 1.816, 18.63], [5.221, 0.19, 16.843], [1.11, 8.144, 13.156], [3.83, 3.905, 18.458], [6.49, 4.0, 11.2], [4.892, 0.062, 14.924], [7.435, 0.483, 17.703], [4.91, 5.581, 15.236], [4.18, 2.485, 16.81], [5.903, 8.568, 12.066], [3.591, 4.303, 11.19], [9.628, 9.32, 14.577]]}, "structure_after_r2SCAN": {"cell_angstrom": [10.5, 10.5, 28.0], "elements": "Si Si O O O O Si Si O Si Si Si O O Si O O O O O Si Si Si O Si Si O O Si Si O Si O O O O O Si Si O O O O O O O O O O O Si O Si O O O Si O O O Si O O O O O O O O Si Si O O O O O Hf Hf Hf O O O Hf O O O O O Hf O Hf O Hf O O O O Hf O O Hf O Hf Hf Hf O O Hf Hf O Hf O O O O O Hf O O O O O Hf Hf Hf O Hf O Hf O O O O O O Hf O O O O O Hf O Hf O O O O O Nb Lu Nb Lu O O O", "tags": "111011101000100000101010100111110001000011100110010010100101111001100101112111111212122221212121122212221112112222121112212121122211112222221121111111111111", "positions_angstrom": [[0.582, 9.555, 13.588], [8.187, 0.951, 9.154], [2.288, 5.808, 9.584], [2.651, 1.291, 7.202], [3.552, 5.043, 14.03], [8.255, 7.242, 12.644], [4.351, 8.515, 12.258], [8.625, 1.405, 6.092], [6.478, 6.332, 10.938], [2.862, 2.906, 7.132], [1.826, 6.92, 8.485], [10.411, 3.842, 6.043], [10.389, 2.755, 13.889], [6.499, 3.457, 7.366], [7.624, 4.631, 7.41], [4.256, 3.054, 6.211], [7.015, 5.874, 6.586], [8.949, 10.359, 5.67], [6.38, 6.3, 14.068], [7.37, 8.236, 5.544], [8.026, 6.235, 13.921], [3.783, 0.12, 7.24], [3.537, 4.738, 9.661], [3.461, 9.398, 6.208], [7.167, 7.64, 11.496], [7.291, 8.768, 8.75], [8.755, 1.414, 7.736], [8.689, 6.751, 15.281], [0.257, 0.752, 10.925], [6.682, 2.353, 11.255], [5.226, 1.83, 11.787], [0.902, 6.098, 16.256], [2.096, 7.242, 5.339], [6.136, 8.044, 7.86], [7.091, 1.838, 5.606], [2.408, 6.175, 16.895], [9.135, 4.276, 6.956], [0.604, 6.722, 5.826], [6.324, 7.329, 6.397], [3.176, 3.6, 8.591], [0.132, 10.413, 12.289], [3.734, 7.057, 12.424], [7.288, 2.109, 9.794], [7.843, 4.937, 8.974], [9.776, 2.42, 5.461], [7.848, 8.248, 10.171], [1.669, 8.334, 9.299], [1.421, 3.504, 6.626], [3.222, 7.095, 7.662], [0.341, 2.351, 11.243], [3.409, 7.758, 6.184], [8.639, 8.682, 7.791], [6.5, 5.063, 9.988], [4.869, 7.239, 5.675], [3.488, 9.302, 11.144], [10.0, 7.893, 5.562], [8.78, 8.806, 6.143], [1.596, 0.303, 10.116], [7.026, 10.352, 8.998], [0.217, 1.711, 16.578], [0.724, 3.251, 12.532], [4.268, 9.301, 13.714], [1.565, 10.504, 14.497], [5.224, 0.85, 7.015], [3.758, 9.966, 8.701], [0.852, 4.82, 12.221], [5.057, 5.174, 9.226], [0.204, 5.249, 5.206], [0.657, 6.54, 7.444], [2.619, 9.582, 9.81], [5.748, 2.313, 6.494], [9.436, 0.489, 10.044], [0.362, 7.541, 16.929], [1.06, 2.624, 18.974], [7.883, 2.484, 22.658], [9.376, 9.985, 17.531], [9.222, 3.272, 17.232], [5.934, 4.24, 18.488], [5.782, 7.864, 17.888], [6.597, 0.759, 14.272], [7.809, 4.352, 17.905], [2.633, 5.989, 22.652], [7.669, 2.867, 14.068], [10.325, 2.487, 22.601], [8.385, 4.677, 13.755], [7.885, 5.983, 22.653], [2.626, 9.488, 22.656], [10.278, 7.74, 20.644], [9.03, 7.736, 22.231], [5.791, 3.626, 13.998], [6.443, 9.484, 21.131], [8.01, 2.28, 15.988], [9.03, 0.733, 22.233], [1.489, 5.987, 19.113], [7.556, 4.23, 20.841], [2.336, 3.3, 16.234], [5.869, 2.092, 18.568], [3.777, 0.735, 22.231], [5.029, 0.734, 20.646], [7.558, 0.732, 20.845], [1.415, 1.932, 14.992], [5.029, 7.733, 20.644], [3.777, 7.737, 22.228], [3.779, 4.236, 22.233], [0.217, 0.766, 18.391], [6.253, 9.647, 18.946], [7.842, 2.031, 12.32], [1.193, 5.989, 21.125], [4.16, 3.219, 12.768], [0.179, 4.795, 16.957], [6.443, 5.983, 21.13], [7.557, 7.735, 20.843], [5.029, 4.234, 20.648], [10.28, 0.735, 20.645], [0.963, 6.028, 14.692], [10.326, 5.988, 22.598], [1.951, 6.296, 13.019], [3.905, 1.682, 14.637], [2.198, 2.705, 13.096], [2.307, 7.739, 20.837], [2.308, 0.738, 20.84], [1.244, 9.51, 18.95], [6.442, 2.481, 21.131], [9.158, 8.486, 16.148], [1.19, 9.488, 21.126], [5.538, 4.269, 16.454], [4.388, 0.172, 18.718], [10.321, 9.488, 22.6], [1.194, 2.487, 21.128], [2.632, 2.488, 22.657], [7.204, 8.721, 16.72], [4.97, 6.94, 16.271], [6.155, 6.204, 18.912], [3.855, 8.676, 18.217], [5.068, 9.484, 22.598], [9.03, 4.232, 22.228], [5.074, 2.484, 22.605], [5.076, 5.988, 22.604], [7.878, 9.484, 22.664], [2.308, 4.237, 20.841], [2.99, 1.092, 17.824], [1.972, 4.217, 18.144], [10.28, 4.233, 20.643], [2.0, 7.739, 18.363], [8.931, 1.824, 18.54], [5.24, 0.296, 16.685], [1.231, 8.159, 13.085], [3.874, 3.964, 18.308], [6.427, 3.95, 11.158], [5.02, 0.171, 14.749], [7.451, 0.529, 17.573], [5.06, 5.496, 15.083], [4.2, 2.487, 16.711], [5.956, 8.6, 11.976], [3.571, 4.233, 11.195], [9.761, 9.335, 14.533]]}, "run_times": ["melt and quench of 2 cells with the learned potential PET-MAD, 64 runs (156 atoms): 2,317 to 8,830 s each on 4 vCPUs (AMD EPYC, Intel Xeon).", "r²SCAN relaxation, 128 runs (156 atoms): 82 to 700 s each on 16 vCPUs (AMD EPYC, Intel Xeon).", "HSE06 single point, 4 runs (156 atoms): 394 to 645 s each on 16 vCPUs (AMD EPYC, Intel Xeon)."]}